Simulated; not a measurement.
{"film": "amorphous In–Y oxide (In:Y = 5:1)", "defect": "one added H", "series": "Added H atoms in amorphous In–Y oxide (In:Y = 5:1), from site to site", "method": "Plane-wave PAW DFT in our DFT code, at the one k-point (¼, ¼, ¼) and at the film's own fixed lattice. r²SCAN found the structures, with the middle of a smooth cutoff at 330 eV in the searches and then at 540 eV. HSE06, DD-PBE0 and HISS are single points at those structures, at 510 eV. DD-PBE0 has 1/ε∞ = 0.248 of exact exchange, by the film's calculated ε∞, and HISS is a double range-separated hybrid. An even number of electrons was relaxed without spin, and then tested for a lower magnetic state in r²SCAN, but in the hybrids only at saddles with a narrow gap. \"HSE06, relaxed\" is no single point, but has each structure converged again in HSE06. At each charge DFT relaxed starting structures about the site, and for a full shell that stayed there a learned potential proposed more. The lowest form at the site was taken, which needn't be the lowest in the cell. Where hops were searched, it then settled, step by step, into any lower minimum that it reaches with its electrons kept, either over less than 0.2 eV or, if that minimum is no hop away, by a way no higher than its lowest hop. Values are for the settled form unless they say otherwise. H was searched throughout one sphere, of radius 3.5 Å about an O, so its forms lie at different places. At +1 it's a hydroxyl. At −1 it was searched as H⁻ on metal, and separately as a hydroxyl beside two electrons that metals trap within 4.2 Å of the H, and a level takes the lower of those in each method unless it says otherwise. That second search mostly began by drawing two metals together as the O between them made way, or by making room for a lone pair on any Sn, Sb or Ge. It had no learned potential, hops or settling, so how fast its form arises is unknown, and charge 0 wasn't started from it. A hop moves an O or H by over 1.5 Å to another site, or changes what an H is bonded to. It keeps any trapped electrons at every minimum and saddle on its way, and in r²SCAN has a barrier back of at least 0.15 eV. Its barrier is r²SCAN's highest saddle over the start, with no zero-point energy or correction for images. Where it has several, those within 0.1 eV of that one were tested too, and some lower ones, as where its prefactor is large. Its rate adds the waiting time over any of them that lengthens the wait by a quarter or more in some method. An untested one may still be the slowest. A rate is along that one way, and counts no time in any minimum but the start. A hop's end may fall further. A single hop may be undone, so these aren't the activation energies of diffusion. Climbing-image nudged elastic bands (NEBs) ran towards the likeliest neighbouring minima. A saddle was sought at each hump, and any that converged was relaxed down both sides, until saddles, or NEBs with no hump, joined the two ends, or a few rounds had run. The lowest hops found are given, with each sort of end in turn. Rates are from harmonic transition-state theory with quantum modes and no thermal expansion, times Skodje and Truhlar's tunnelling factor for a parabolic barrier. A prefactor is one saddle's rate divided by exp(−barrier/kT), so it includes the zero-point energy, which the barrier leaves out. Every method's rate has r²SCAN's prefactor, in which any other mode within 15 cm⁻¹ of zero counts as 15. The modes are the whole cell's, at the lower cutoff. Structures and charges are r²SCAN's. A metal counts as bonded to O and to H within 2.65 and 2.45 Å for In and 2.95 and 2.7 Å for Y. A bond to O is broken or made if it passes that by 0.15 Å on both sides. Coordinates are in Å from the O, the vacant site, the H or the middle of two H.", "film's_making": "The film is modelled by 6 cubic and periodic cells of 150 atoms, with no surface and no hydrogen of their own. They're fully oxidised (In at +3, Y at +3), so no cation dopes them, and they have no carriers. A learned potential cooled each from a melt, at 30 K/ps from 1,900 to 700 K, at no pressure. Its cations began mixed at random, and cells so small can't show whether they would separate. 2 more of this film's cells were dropped for beginning to crystallise. r²SCAN relaxed the cells to zero pressure, though a cube keeps a shear stress, mostly of 1 to 2 GPa, and aged them: it put a vacancy (neutral, and +2) or a proton at each O, or a hydride beside each metal atom, relaxed, undid that and relaxed again, and kept forms that were over 0.04 eV lower with no O–O or metal–metal bond. A wider search can still find lower ones. A sputtered or ALD film isn't made so, and its structure may differ.", "known_errors": "A random sample of defects was repeated, across some tens of amorphous oxides of In or Sn with various other cations. At the same structures, 55 r²SCAN barriers differed in VASP by 0.04 eV (root mean square; 5% of their mean). Against the RPA at the same structures, 227 barriers differed by 14% of their mean in r²SCAN, 8% in HSE06, 7% in DD-PBE0 and 18% in HISS (root mean squares). On average r²SCAN's were 7% lower, and HISS's 7% higher. The following tests are of the same methods in amorphous In–Ga–Zn oxides, and not in this film. At 34 sites r²SCAN's search was repeated with twice the effort and another seed. Of their 50 lowest barriers, 37 stayed within 0.05 eV. The rest moved by a median of 24%, and three several-fold, mostly as the defect began in another form. At the full cutoff and with opposite finite differences, 12 hops' r²SCAN prefactors moved by 0.08 of a decade (root mean square; 20%), but the harmonic approximation itself wasn't tested. Converged again in cells eight times as large, in r²SCAN at the lower cutoff, 61 barriers moved by 0.10 eV (root mean square; 12% of their mean), and most where the defect rearranges the film widely. Nine more had saddles whose filled level lay over r²SCAN's conduction edge or within 0.3 eV of it, and at least four of those ionised. Even with their electrons kept at the defect, the nine fell by 25% on average (17% in HSE06 at those structures), and two by over 75%. ", "lab_check": "Nothing that this method gives for defects in this film has been checked against measurements. Against six measured amorphous oxides with Sn or Mg, HSE06's gaps were on average 31% too narrow, and HISS's and DD-PBE0's 12 and 15% off (root mean squares). What follows is of the same method in oxides of In, Ga and Zn alone. We found no measurement of single hops in a film, or of H⁻'s, so only H⁺'s long-range diffusion was tested. For H⁺ in crystalline In₂O₃, HSE06's diffusivity at 450 °C was 6 times the measured one, within our bar of 30 times, but its activation energy was 44% (0.21 eV) too high, which misses our bar of 25%. In amorphous InGaZnO₄, HSE06's diffusivity (a geometric mean of eight cells) was off from four measured ones by a factor of 12 (from the logarithms' root mean square), within the bar of 30, being about 12 times too low at 100 °C and 19 times too high at 400. Its activation energy was 54% (0.44 eV) over the slope through those four, which misses the bar of 25%, and the other methods' were 46 to 68% over. The search was widened after the first comparison, in which HSE06 had a factor of 14 and 61%. The four are from one study, by way of a later paper's figure, of films rich in H whose ratio we took to be 1:1:1, and don't lie on one line: deuterium's slope up to 200 °C is 0.89 eV, and H's from 300 °C is 1.29. In crystalline ZnO, where we set no bar as measured slopes disagree, HSE06's diffusivity at 300 °C was about 85 times two measured ones, which traps may lower. Models of films' anneals and transistors' drift that were built on like calculations have missed their tests against measurements.", "cell": {"atoms": "In50 Y10 O90", "side_Å": 12.65, "film's_density_g/cm³": 6.63}, "site": "cell 4, site 79, an O that was chosen at random, apart from its cell's others", "charges": [{"charge": "+1", "start": {"hydrogen_is": "a hydroxyl", "hydrogen": [{"nearest_O_Å": 1.01, "next_O_Å": 1.58, "between_those_O_Å": 2.57, "nearest_O's_metals": "In at 2.15 Å (6 O), In at 2.22 Å (6 O)", "Bader_charge_e": 0.62}]}, "search": "28 relaxations at neighbouring places, 59 NEBs and 81 saddles", "hops": [{"hop": "the proton moves to another O", "saddles_on_the_way": 4, "H_moves_Å": [2.06], "film's_change": {"furthest_move": "O by 1.35 Å", "move_over_0.5_Å": "6 O and 2 In", "bonds_broken": "5 In–O and 1 Y–O", "bonds_made": "8 In–O and 1 Y–O"}, "saddle": {"its_unstable_mode_moves_most": "H", "hydrogen": [{"nearest_O_Å": 1.149, "next_O_Å": 1.29, "between_those_O_Å": 2.43, "nearest_O's_metals": "In at 2.21 Å (6 O), In at 2.21 Å (6 O), In at 2.31 Å (5 O)", "Bader_charge_e": 0.61}], "atoms_within_3.5_Å_of_the_moving_H_xyz": "H 0.00 0.00 0.00; O -0.92 0.60 0.32; O 0.89 -0.79 -0.49; In -1.90 -1.27 -0.31; In 2.35 0.30 0.71; In -1.22 2.06 -1.32; In 1.38 -0.19 -2.44; O -0.66 -2.73 0.71; O 1.43 -1.19 2.23; O -0.38 0.91 -2.95; O 1.81 2.30 1.13; O -2.73 0.58 -1.65; O 2.71 1.15 -1.36; In -2.18 1.06 2.21; In -0.69 -1.76 2.69; O -2.64 -0.97 1.87; Y 1.69 -2.86 0.59", "imaginary_wavenumber_cm⁻¹": 620}, "end": {"hydrogen_is": "a hydroxyl", "hydrogen": [{"nearest_O_Å": 1.0, "next_O_Å": 1.62, "between_those_O_Å": 2.62, "nearest_O's_metals": "In at 2.13 Å (6 O), In at 2.24 Å (6 O), Y at 2.47 Å (7 O)", "Bader_charge_e": 0.6}]}, "end_over_the_start_eV": {"r²SCAN": 0.3, "HSE06": 0.41, "DD-PBE0": 0.41, "HISS": 0.58, "HSE06, relaxed": 0.43}, "barrier_eV": {"r²SCAN": 0.48, "HSE06": 0.61, "DD-PBE0": 0.62, "HISS": 0.83, "HSE06, relaxed": 0.62}, "barrier's_range_across_methods": {"eV": 0.35, "percent_of_their_mean": 55}, "zero-point_change_eV": -0.14, "other_saddles_that_slow_it": [{"over_r²SCAN's_highest_eV": {"r²SCAN": -0.1, "HSE06": -0.13, "DD-PBE0": -0.14, "HISS": -0.25}, "imaginary_wavenumber_cm⁻¹": 79, "zero-point_change_eV": -0.03, "prefactor_THz": {"100 °C": 6.3, "250 °C": 6.2, "400 °C": 6.3}}], "rates": {"100 °C": {"prefactor_THz": 300.0, "log10_of_the_rate_per_second": {"r²SCAN": 7.5, "HSE06": 5.9, "DD-PBE0": 5.9, "HISS": 3.3, "HSE06, relaxed": 5.8}, "range_in_decades": 4.2, "H's_rate_over_D's": 1.6}, "250 °C": {"prefactor_THz": 100.0, "log10_of_the_rate_per_second": {"r²SCAN": 8.9, "HSE06": 7.8, "DD-PBE0": 7.8, "HISS": 6.0, "HSE06, relaxed": 7.7}, "range_in_decades": 2.9, "H's_rate_over_D's": 1.4}, "400 °C": {"prefactor_THz": 61.0, "log10_of_the_rate_per_second": {"r²SCAN": 9.7, "HSE06": 8.9, "DD-PBE0": 8.9, "HISS": 7.5, "HSE06, relaxed": 8.8}, "range_in_decades": 2.2, "H's_rate_over_D's": 1.3}}, "notes": ["Its rates, and H's over D's (in r²SCAN), count the other saddle given too, while the barrier and the prefactor beside them are those of r²SCAN's highest alone. A height over it is from single points at both saddles, as the search left them, with spin tested only at a narrow gap. Relaxed HSE06 takes HSE06's."]}, {"hop": "the proton moves to another O", "saddles_on_the_way": 2, "H_moves_Å": [1.74], "film's_change": {"furthest_move": "In by 1.65 Å", "move_over_0.5_Å": "1 In, 2 O and 1 Y", "bonds_broken": "1 In–O", "bonds_made": "1 In–O and 1 Y–O"}, "saddle": {"its_unstable_mode_moves_most": "H", "hydrogen": [{"nearest_O_Å": 1.217, "next_O_Å": 1.3, "between_those_O_Å": 2.52, "nearest_O's_metals": "In at 2.19 Å (6 O), In at 2.23 Å (6 O), Y at 2.43 Å (7 O)", "Bader_charge_e": 0.61}], "atoms_within_3.5_Å_of_the_moving_H_xyz": "H 0.00 0.00 0.00; O -0.93 -0.55 0.57; O 0.92 0.65 -0.64; O 1.20 -2.26 -0.53; In -2.62 0.16 -0.62; O -1.46 -0.16 -2.33; In 0.06 2.62 -0.90; In 1.89 -0.68 -1.99; In -1.04 -2.67 -0.12; O 2.29 0.01 1.79; O 0.20 2.68 1.33; In 1.94 -2.03 1.40; O -2.06 2.29 -0.68; In 1.11 1.45 2.67; Y -1.68 -0.99 2.83", "imaginary_wavenumber_cm⁻¹": 1127}, "end": {"hydrogen_is": "a hydroxyl", "hydrogen": [{"nearest_O_Å": 0.994, "next_O_Å": 1.9, "between_those_O_Å": 2.89, "nearest_O's_metals": "In at 2.23 Å (6 O), In at 2.27 Å (6 O), Y at 2.41 Å (7 O)", "Bader_charge_e": 0.62}]}, "end_over_the_start_eV": {"r²SCAN": 0.65, "HSE06": 0.73, "DD-PBE0": 0.73, "HISS": 0.82, "HSE06, relaxed": 0.71}, "barrier_eV": {"r²SCAN": 0.84, "HSE06": 0.95, "DD-PBE0": 0.95, "HISS": 1.1, "HSE06, relaxed": 0.92}, "barrier's_range_across_methods": {"eV": 0.26, "percent_of_their_mean": 28}, "zero-point_change_eV": -0.15, "other_saddles_that_slow_it": [{"over_r²SCAN's_highest_eV": {"r²SCAN": -0.34, "HSE06": -0.4, "DD-PBE0": -0.4, "HISS": -0.47}, "imaginary_wavenumber_cm⁻¹": 81, "zero-point_change_eV": -0.01, "prefactor_THz": {"100 °C": 7.9, "250 °C": 8.8, "400 °C": 9.5}}], "rates": {"100 °C": {"prefactor_THz": 6600.0, "log10_of_the_rate_per_second": {"r²SCAN": 4.5, "HSE06": 3.0, "DD-PBE0": 3.0, "HISS": 1.0, "HSE06, relaxed": 3.3}, "range_in_decades": 3.6, "H's_rate_over_D's": 2.5}, "250 °C": {"prefactor_THz": 2300.0, "log10_of_the_rate_per_second": {"r²SCAN": 7.2, "HSE06": 6.2, "DD-PBE0": 6.2, "HISS": 4.8, "HSE06, relaxed": 6.5}, "range_in_decades": 2.5, "H's_rate_over_D's": 1.9}, "400 °C": {"prefactor_THz": 1400.0, "log10_of_the_rate_per_second": {"r²SCAN": 8.7, "HSE06": 8.0, "DD-PBE0": 8.0, "HISS": 6.9, "HSE06, relaxed": 8.2}, "range_in_decades": 1.8, "H's_rate_over_D's": 1.5}}, "notes": ["Its prefactor is unusually large, as the modes are much softer at the saddle. The harmonic rate may be too high.", "Its rates, and H's over D's (in r²SCAN), count the other saddle given too, while the barrier and the prefactor beside them are those of r²SCAN's highest alone. A height over it is from single points at both saddles, as the search left them, with spin tested only at a narrow gap. Relaxed HSE06 takes HSE06's."]}, {"hop": "the proton moves to another O", "saddles_on_the_way": 2, "H_moves_Å": [2.25], "film's_change": {"furthest_move": "O by 1.28 Å", "move_over_0.5_Å": "7 O and 1 In", "bonds_broken": "5 In–O", "bonds_made": "6 In–O and 1 Y–O"}, "saddle": {"its_unstable_mode_moves_most": "H", "hydrogen": [{"nearest_O_Å": 1.217, "next_O_Å": 1.23, "between_those_O_Å": 2.41, "nearest_O's_metals": "In at 2.19 Å (5 O), In at 2.24 Å (5 O), Y at 2.42 Å (7 O)", "Bader_charge_e": 0.59}], "atoms_within_3.5_Å_of_the_moving_H_xyz": "H 0.00 0.00 0.00; O 0.35 -0.24 1.14; O -0.03 0.51 -1.12; Y 2.01 1.20 0.11; In -1.60 0.55 1.91; In 0.74 -1.13 -2.20; O -0.11 -2.59 -0.71; In 0.66 -2.40 1.21; O -2.52 -1.05 0.73; In -1.22 2.33 -1.14; O 2.71 -0.39 -1.38; O -1.53 2.44 1.20; O 0.72 3.02 -0.49", "imaginary_wavenumber_cm⁻¹": 879}, "end": {"hydrogen_is": "a hydroxyl", "hydrogen": [{"nearest_O_Å": 0.975, "next_O_Å": 2.17, "between_those_O_Å": 2.85, "nearest_O's_metals": "In at 2.37 Å (5 O), In at 2.38 Å (6 O), Y at 2.44 Å (7 O)", "Bader_charge_e": 0.57}]}, "end_over_the_start_eV": {"r²SCAN": 0.38, "HSE06": 0.46, "DD-PBE0": 0.46, "HISS": 0.5, "HSE06, relaxed": 0.48}, "barrier_eV": {"r²SCAN": 0.93, "HSE06": 0.94, "DD-PBE0": 0.94, "HISS": 0.98, "HSE06, relaxed": 0.94}, "barrier's_range_across_methods": {"eV": 0.05, "percent_of_their_mean": 5}, "zero-point_change_eV": -0.12, "rates": {"100 °C": {"prefactor_THz": 820.0, "log10_of_the_rate_per_second": {"r²SCAN": 2.4, "HSE06": 2.3, "DD-PBE0": 2.2, "HISS": 1.7, "HSE06, relaxed": 2.3}, "range_in_decades": 0.7, "H's_rate_over_D's": 3.9}, "250 °C": {"prefactor_THz": 280.0, "log10_of_the_rate_per_second": {"r²SCAN": 5.5, "HSE06": 5.4, "DD-PBE0": 5.4, "HISS": 5.0, "HSE06, relaxed": 5.4}, "range_in_decades": 0.5, "H's_rate_over_D's": 2.6}, "400 °C": {"prefactor_THz": 170.0, "log10_of_the_rate_per_second": {"r²SCAN": 7.3, "HSE06": 7.2, "DD-PBE0": 7.2, "HISS": 6.9, "HSE06, relaxed": 7.2}, "range_in_decades": 0.4, "H's_rate_over_D's": 2.1}}}], "notes": ["It also shifts to and from a neighbouring place, over less than 0.2 eV and with too low a barrier back to count as a hop."]}, {"charge": "−1", "start": {"hydrogen_is": "H on metal", "hydrogen": [{"nearest_O_Å": 2.369, "its_metals": "In at 1.83 Å (5 O), In at 1.87 Å (4 O)", "Bader_charge_e": -0.43}]}, "search": "22 relaxations at neighbouring places, 13 NEBs and 21 saddles", "ionising": "It can give electrons to the conduction band, as it becomes a hydroxyl. In r²SCAN the lowest such way found has its top 1.10 eV over the start. That is only an upper bound, and has no rate, since the band lies well over its true edge at this k-point.", "hops": [{"hop": "H moves among the metals", "saddles_on_the_way": 1, "H_moves_Å": [3.11], "film's_change": {"furthest_move": "O by 0.59 Å", "move_over_0.5_Å": "1 O", "bonds_made": "1 In–O"}, "saddle": {"its_unstable_mode_moves_most": "H", "hydrogen": [{"nearest_O_Å": 2.074, "its_metals": "In at 1.76 Å (4 O), Y at 2.10 Å (7 O), Y at 2.38 Å (7 O)", "Bader_charge_e": -0.49}], "atoms_within_3.5_Å_of_the_moving_H_xyz": "H 0.00 0.00 0.00; In -1.10 -1.12 0.79; O 0.55 1.56 -1.25; Y 1.91 -0.56 -0.68; O -1.94 0.86 0.92; Y -0.02 2.04 1.23; O 0.78 -2.21 0.53; In -1.23 0.83 -2.22; O 2.28 0.90 1.07; O 0.26 -0.71 -2.66; O -0.21 1.08 3.28", "imaginary_wavenumber_cm⁻¹": 216}, "end": {"hydrogen_is": "H on metal", "hydrogen": [{"nearest_O_Å": 2.303, "its_metals": "In at 1.83 Å (4 O), Y at 2.19 Å (7 O), Y at 2.55 Å (7 O)", "Bader_charge_e": -0.51}]}, "end_over_the_start_eV": {"r²SCAN": 0.2, "HSE06": 0.27, "DD-PBE0": 0.26, "HISS": 0.33, "HSE06, relaxed": 0.27}, "barrier_eV": {"r²SCAN": 0.58, "HSE06": 0.61, "DD-PBE0": 0.61, "HISS": 0.66, "HSE06, relaxed": 0.61}, "barrier's_range_across_methods": {"eV": 0.07, "percent_of_their_mean": 12}, "zero-point_change_eV": -0.02, "rates": {"100 °C": {"prefactor_THz": 13.0, "log10_of_the_rate_per_second": {"r²SCAN": 5.2, "HSE06": 4.9, "DD-PBE0": 4.9, "HISS": 4.3, "HSE06, relaxed": 4.9}, "range_in_decades": 1.0, "H's_rate_over_D's": 1.2}, "250 °C": {"prefactor_THz": 14.0, "log10_of_the_rate_per_second": {"r²SCAN": 7.5, "HSE06": 7.3, "DD-PBE0": 7.3, "HISS": 6.8, "HSE06, relaxed": 7.3}, "range_in_decades": 0.7, "H's_rate_over_D's": 1.2}, "400 °C": {"prefactor_THz": 14.0, "log10_of_the_rate_per_second": {"r²SCAN": 8.8, "HSE06": 8.6, "DD-PBE0": 8.6, "HISS": 8.2, "HSE06, relaxed": 8.6}, "range_in_decades": 0.5, "H's_rate_over_D's": 1.2}}}, {"hop": "H moves among the metals", "saddles_on_the_way": 1, "H_moves_Å": [2.43], "film's_change": {"furthest_move": "O by 1.29 Å", "move_over_0.5_Å": "2 O and 2 In", "bonds_broken": "4 In–O", "bonds_made": "5 In–O"}, "saddle": {"its_unstable_mode_moves_most": "H", "hydrogen": [{"nearest_O_Å": 2.385, "its_metals": "In at 1.98 Å (4 O), In at 2.04 Å (5 O)", "Bader_charge_e": -0.48}], "atoms_within_3.5_Å_of_the_moving_H_xyz": "H 0.00 0.00 0.00; In 0.30 0.78 1.80; In -1.99 0.06 -0.45; O -1.71 0.11 1.65; O -1.05 -0.24 -2.32; O 2.21 0.01 1.47; O 1.28 -2.27 -0.52; O 1.79 1.31 -1.62; O -1.73 2.15 -0.77; In 0.28 2.77 -1.08; In -0.83 -2.91 -0.08; In 2.12 -0.75 -2.03; O -0.06 2.77 1.50; In 2.22 -2.11 1.38; O -2.77 -1.99 -0.74", "imaginary_wavenumber_cm⁻¹": 142}, "end": {"hydrogen_is": "H on metal", "hydrogen": [{"nearest_O_Å": 2.351, "its_metals": "In at 1.77 Å (5 O), In at 1.99 Å (5 O)", "Bader_charge_e": -0.41}]}, "end_over_the_start_eV": {"r²SCAN": -0.07, "HSE06": -0.11, "DD-PBE0": -0.11, "HISS": -0.13, "HSE06, relaxed": -0.14}, "barrier_eV": {"r²SCAN": 0.8, "HSE06": 0.87, "DD-PBE0": 0.87, "HISS": 1.02, "HSE06, relaxed": 0.87}, "barrier's_range_across_methods": {"eV": 0.22, "percent_of_their_mean": 25}, "zero-point_change_eV": -0.06, "rates": {"100 °C": {"prefactor_THz": 24.0, "log10_of_the_rate_per_second": {"r²SCAN": 2.6, "HSE06": 1.6, "DD-PBE0": 1.6, "HISS": -0.4, "HSE06, relaxed": 1.7}, "range_in_decades": 3.0, "H's_rate_over_D's": 1.6}, "250 °C": {"prefactor_THz": 16.0, "log10_of_the_rate_per_second": {"r²SCAN": 5.5, "HSE06": 4.8, "DD-PBE0": 4.8, "HISS": 3.4, "HSE06, relaxed": 4.9}, "range_in_decades": 2.1, "H's_rate_over_D's": 1.4}, "400 °C": {"prefactor_THz": 14.0, "log10_of_the_rate_per_second": {"r²SCAN": 7.2, "HSE06": 6.6, "DD-PBE0": 6.6, "HISS": 5.5, "HSE06, relaxed": 6.7}, "range_in_decades": 1.7, "H's_rate_over_D's": 1.3}}}]}], "note_on_the_runs": "A run of rough relaxations has up to four, with the time of all and the steps of the longest.", "run_times": ["rough r²SCAN relaxations of a search, in our DFT code, 14 runs (151 atoms): 189 to 1,043 s each on 4 vCPUs (AMD EPYC, AMD EPYC 9755, Intel Xeon).", "rough r²SCAN bands, with their saddles and descents, in our DFT code, 72 runs (151 atoms): 145 to 8,522 s each on 4 vCPUs (AMD EPYC, Intel Xeon).", "r²SCAN saddle search and single point, in our DFT code, 6 runs (151 atoms): 344 to 799 s each on 8 vCPUs (AMD EPYC 9755, Intel Xeon).", "single points in HSE06, DD-PBE0, HISS, with the search for lower states, in our DFT code, 10 runs (151 atoms): 39 to 67 s each on one H100.", "HSE06 saddle search and single point, in our DFT code, 5 runs (151 atoms): 28 to 39 s each on one H100.", "r²SCAN relaxation and single point, in our DFT code, 5 runs (151 atoms): 160 to 326 s each on 8 vCPUs (AMD EPYC, AMD EPYC 9755, Intel Xeon).", "HSE06 relaxation and single point, in our DFT code, 5 runs (151 atoms): 22 to 27 s each on one H100.", "the whole cell's rough r²SCAN force constants, by finite differences, in our DFT code, 10 runs (151 atoms): 145 to 181 s each on one H100.", "single points in r²SCAN, HSE06, DD-PBE0, HISS, with the search for lower states, in our DFT code, 5 runs (151 atoms): 43 to 79 s each on one H100."]}